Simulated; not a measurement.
{"subject": "A step of wet etching: the Ge–O bond of Ge(OH)₃–OSi(OH)₃, attacked in water by F⁻, with 3 further water molecules", "context": "The cluster is a free molecule that stands for one site of SiGe's oxide, with no lattice to hold it. The etchant is met in ammonium fluoride and buffered HF. Clusters and etchants are crossed systematically, so this needn't be a workable etch, and one step's rate isn't a film's etch rate.", "cluster_smiles": "O[Si](O)(O)[O:2][Ge:1]([OH])([OH])[OH]", "etchant_smiles": "[F-:3]", "numbered_atoms": "1 is the centre, 2 leaves it, and 3 or an atom like it attacks. Protons on N, O, S and halogens are free to move, so the names are of the starting forms.", "total_charge": -1, "method": {"search": "A learned potential (OrbMol-v2), with a correction for the solvent that we fitted to DFT, searched at random for the complexes, intermediates and saddles, with protons passing directly or by way of the other molecules. It kept only paths on which the named etchant breaks the named bond, though a water may bind the centre too, and which leave the cluster's other bonds whole. So an attack by another of the molecules, on another bond or on a capping group may be faster. Most of that search ran on a quicker network that we taught to copy the potential, which then refined the lowest. All structures are closed shells, so no path by way of radicals, or of the solid's own electrons and holes, was searched.", "structures_and_vibrations": "B3LYP-D4 in PySCF, in a C-PCM continuum of water with SMD's radii (but at least 2 Å for metals), then converged the lowest candidates, followed each saddle downhill to both its ends by relaxations in short steps, and gave the vibrations, by differences of its forces. Its basis is def2-SVP on H to F, and def2-TZVP on heavier atoms without the main groups' f functions, with diffuse functions on N, chalcogens and halogens. Every structure, vibration and energy here is from DFT or beyond. ", "energies": "Final energies are single points by PySCF, in the def2-TZVPD basis with density fitting, in SMD's continuum of water at 25 °C, with SMD18's radii for Br and I and at least 2 Å for each metal. Elements past Kr have def2's scalar-relativistic core potentials, and there is no other relativity, no spin–orbit coupling and no counterpoise correction. The second continuum is C-PCM, with 1.2 times the van der Waals radii (1.32 Å for H, and at least 2.4 Å for metals) and no surface tensions. The values in a vacuum are on the same structures. There most ions with two or more negative charges don't bind their last electrons, which only the basis holds in. CCSD(T) is a composite estimate of its basis limit in a vacuum, with ωB97M-V's solvation energy added: Hartree–Fock in quadruple zeta, MP2's correlation extrapolated from triple and quadruple zeta (both by PySCF), and Psi4's DLPNO-CCSD(T) less its local MP2 in triple zeta, with its normal cut-offs, but for a tight one on pairs and looser ones on triples. The bases are jun-cc-pV(n+d)Z for H, B to F and Al to Cl, cc-pwCVnZ for the d block, and aug-cc-pwCVnZ less its highest diffuse shell for the heavier p block, with core potentials from Cu on. The d block's outer cores and the heavier p block's d shells are correlated, and other cores are frozen. On 14 small reactions of ours, the local approximation was 0.014 eV (0.6% of their mean size) from canonical CCSD(T) on average, and at most 0.04 eV (3%), and bound every complex a little too weakly.", "charges_and_bond_orders": "Charges, Wiberg's bond orders (both in intrinsic atomic orbitals) and frontier levels are ωB97M-V's in SMD. Atoms are numbered by their lines in that point's own structure, and angles are in degrees.", "free_energies": "A free energy adds to each method's energy the zero-point and thermal terms of a rigid rotor and harmonic oscillator, with Grimme's free-rotor entropy for soft modes, at 1 mol/L. Each state is the lowest arrangement that was found for it, with no symmetry number or entropy of conformers, so values are for one bond. Changes of conformer and of hydrogen bonds, the moves of protons away from an intermediate's centre or within the reactants' and products' complexes, and a metal's uptake of water are all taken to be fast.", "barriers_and_rates": "The barrier is the largest rise in free energy along the path, from the separate reactants, their complex, or any intermediate that is reached before that rise's top. B3LYP-D4, with estimated thermal terms, judges which minima off the path are so reached. But where such a minimum seemed deep enough to raise the barrier, and its way in lay within about 30 kJ/mol of that top, ωB97M-V at 25 °C settles it for all methods. Every method's barrier is along the path that is lowest by ωB97M-V, which needn't be its own lowest. Rates are Eyring's, with no tunnelling or recrossing. The continuum is that of pure water at 25 °C at every temperature, which is a rough stand-in for a hot or concentrated bath, and its own entropy is counted in the energy. Bringing molecules together costs a gas's entropy here, so a barrier from the separate reactants probably grows too fast with temperature, by roughly 15 kJ/mol in 100 K, and these rates give no reliable activation energy."}, "known_errors": "These calculations missed their check against measurements, in every method. On 31 measured rates of molecules in water, ωB97M-V's barriers are 13 kJ/mol (17%) off on average, which is over a hundredfold in rate. It orders 49 of 53 clearly different pairs of molecules' rates rightly, but its differences are about as far off as the measured ones are large. Against 19 etch rates of Si, Ge and their compounds, each taken as one site's barrier, it's 27 kJ/mol (30%) off, and orders only 16 of 21 clear pairs rightly, so it doesn't predict selectivities. Its 22 activation energies are 30 kJ/mol (51%) too low on average. No molecule tested an oxidation, fluoride's attack on Si, or any bond of Si or Ge but Si–O, and nothing tested HfO₂, ZrO₂, a low-k film or any III–V compound but AlN. In our own tests, three new searches in place of the one, with an earlier and less thorough way of following them up, moved 102 barriers by 4 kJ/mol (6%) on average, 13 of them by over 10, and by at most 26. Converging and vibrating the structures again in a triple-zeta basis on every atom moved 21 smaller cases' barriers by 1.2 kJ/mol (1.4%) on average, and by at most 4. The forces leave out the grid's response. Adding it, on a finer grid, moved 34 structures' free energies by 0.3 kJ/mol on average (0.4% of a typical barrier), and by at most 3.", "separate_reactants": {"about": "The zero of every level is the cluster alone at 1 mol/L, and the etchant together with its waters at 1 mol/L, each in the continuum.", "cluster": {"centre": "Ge6", "centre's_charge": 1.81, "centre's_neighbours": [{"atoms": "Ge6–O5", "group": "O(Si), which leaves", "length_ang": 1.778, "bond_order": 0.7, "charge": -0.99, "hydrogen_bonds_accepted": 0}, {"atoms": "Ge6–O7", "group": "OH", "length_ang": 1.766, "bond_order": 0.79, "charge": -0.86, "hydrogen_bonds_accepted": 0, "angle_from_the_leaving_atom": 111}, {"atoms": "Ge6–O8", "group": "OH", "length_ang": 1.774, "bond_order": 0.78, "charge": -0.88, "hydrogen_bonds_accepted": 0, "angle_from_the_leaving_atom": 108}, {"atoms": "Ge6–O9", "group": "OH", "length_ang": 1.766, "bond_order": 0.79, "charge": -0.86, "hydrogen_bonds_accepted": 0, "angle_from_the_leaving_atom": 111}], "highest_filled_eV": -11.468, "lowest_empty_eV": 0.37}, "etchant_with_its_waters": {"molecules": "F⁻ + 3 H₂O", "highest_filled_eV": -11.043, "imaginary_modes_counted_as_real_per_cm": ["44i"]}}, "mechanism": "associative: the centre takes a new group, and the bond breaks afterwards", "lowest_path_found": [{"point": "the reactants' complex", "molecules": "GeSiH₆O₇ + F⁻ + 3 H₂O", "free_energy_at_25_C_kJ_per_mol": {"ωB97M-V": -6.4, "PBE0-D3(BJ)": -11.9, "r²SCAN-D4": -18.9, "LC-ωPBE-D3(BJ)": -0.7, "ωB97M-V in C-PCM": -12.6}, "energy_without_thermal_terms_by_ωB97M-V_kJ_per_mol": -91.3, "centre": "Ge6", "centre's_charge": 1.79, "centre's_neighbours": [{"atoms": "Ge6–O5", "group": "O(Si), which leaves", "length_ang": 1.775, "bond_order": 0.71, "charge": -0.99, "hydrogen_bonds_accepted": 0}, {"atoms": "Ge6–O7", "group": "OH", "length_ang": 1.762, "bond_order": 0.81, "charge": -0.89, "hydrogen_bonds_accepted": 0, "angle_from_the_leaving_atom": 110}, {"atoms": "Ge6–O8", "group": "OH", "length_ang": 1.768, "bond_order": 0.8, "charge": -0.86, "hydrogen_bonds_accepted": 0, "angle_from_the_leaving_atom": 109}, {"atoms": "Ge6–O9", "group": "OH", "length_ang": 1.776, "bond_order": 0.76, "charge": -0.87, "hydrogen_bonds_accepted": 1, "angle_from_the_leaving_atom": 109}]}, {"point": "saddle 1", "what": "Between the two ends of its descents, Ge6–F10 forms.", "unstable_mode_per_cm": "114i", "that_mode_mostly_changes": ["Ge6–F10"], "free_energy_at_25_C_kJ_per_mol": {"ωB97M-V": 2.0, "PBE0-D3(BJ)": 4.5, "r²SCAN-D4": -6.7, "LC-ωPBE-D3(BJ)": 11.2, "ωB97M-V in C-PCM": -6.9}, "energy_without_thermal_terms_by_ωB97M-V_kJ_per_mol": -79.3, "centre": "Ge6", "centre's_charge": 1.76, "centre's_neighbours": [{"atoms": "Ge6–O5", "group": "O(Si), which leaves", "length_ang": 1.77, "bond_order": 0.73, "charge": -0.98, "hydrogen_bonds_accepted": 0}, {"atoms": "Ge6–O7", "group": "OH", "length_ang": 1.793, "bond_order": 0.72, "charge": -0.85, "hydrogen_bonds_accepted": 1, "angle_from_the_leaving_atom": 114}, {"atoms": "Ge6–O8", "group": "OH", "length_ang": 1.776, "bond_order": 0.78, "charge": -0.87, "hydrogen_bonds_accepted": 0, "angle_from_the_leaving_atom": 116}, {"atoms": "Ge6–O9", "group": "OH", "length_ang": 1.791, "bond_order": 0.74, "charge": -0.89, "hydrogen_bonds_accepted": 0, "angle_from_the_leaving_atom": 99}, {"atoms": "Ge6–F10", "group": "F", "length_ang": 2.453, "bond_order": 0.15, "charge": -0.68, "hydrogen_bonds_accepted": 2, "angle_from_the_leaving_atom": 83}]}, {"point": "intermediate 1", "what": "an adduct", "molecules": "GeSiH₆O₇F⁻ + 3 H₂O", "free_energy_at_25_C_kJ_per_mol": {"ωB97M-V": -12.9, "PBE0-D3(BJ)": -9.4, "r²SCAN-D4": -20.8, "LC-ωPBE-D3(BJ)": -2.6, "ωB97M-V in C-PCM": -27.8}, "energy_without_thermal_terms_by_ωB97M-V_kJ_per_mol": -99.7, "centre": "Ge6", "centre's_charge": 1.76, "centre's_neighbours": [{"atoms": "Ge6–O5", "group": "O(Si), which leaves", "length_ang": 1.842, "bond_order": 0.59, "charge": -1.02, "hydrogen_bonds_accepted": 0}, {"atoms": "Ge6–O7", "group": "OH", "length_ang": 1.811, "bond_order": 0.69, "charge": -0.85, "hydrogen_bonds_accepted": 1, "angle_from_the_leaving_atom": 90}, {"atoms": "Ge6–O8", "group": "OH", "length_ang": 1.814, "bond_order": 0.69, "charge": -0.86, "hydrogen_bonds_accepted": 1, "angle_from_the_leaving_atom": 92}, {"atoms": "Ge6–O9", "group": "OH", "length_ang": 1.814, "bond_order": 0.69, "charge": -0.85, "hydrogen_bonds_accepted": 1, "angle_from_the_leaving_atom": 92}, {"atoms": "Ge6–F10", "group": "F", "length_ang": 1.894, "bond_order": 0.46, "charge": -0.66, "hydrogen_bonds_accepted": 0, "angle_from_the_leaving_atom": 179}]}, {"point": "saddle 2", "what": "Between the two ends of its descents, Ge6–O5 breaks.", "unstable_mode_per_cm": "54i", "that_mode_mostly_changes": ["O5–Ge6"], "free_energy_at_25_C_kJ_per_mol": {"ωB97M-V": 51.4, "PBE0-D3(BJ)": 45.5, "r²SCAN-D4": 34.9, "LC-ωPBE-D3(BJ)": 59.4, "ωB97M-V in C-PCM": 37.7}, "energy_without_thermal_terms_by_ωB97M-V_kJ_per_mol": -35.8, "centre": "Ge6", "centre's_charge": 1.81, "centre's_neighbours": [{"atoms": "Ge6–O5", "group": "O(Si), which leaves", "length_ang": 2.984, "bond_order": 0.07, "charge": -1.06, "hydrogen_bonds_accepted": 2}, {"atoms": "Ge6–O7", "group": "OH", "length_ang": 1.758, "bond_order": 0.82, "charge": -0.89, "hydrogen_bonds_accepted": 0, "angle_from_the_leaving_atom": 81}, {"atoms": "Ge6–O8", "group": "OH", "length_ang": 1.77, "bond_order": 0.77, "charge": -0.85, "hydrogen_bonds_accepted": 1, "angle_from_the_leaving_atom": 78}, {"atoms": "Ge6–O9", "group": "OH", "length_ang": 1.758, "bond_order": 0.82, "charge": -0.88, "hydrogen_bonds_accepted": 0, "angle_from_the_leaving_atom": 82}, {"atoms": "Ge6–F10", "group": "F", "length_ang": 1.777, "bond_order": 0.59, "charge": -0.6, "hydrogen_bonds_accepted": 0, "angle_from_the_leaving_atom": 179}]}, {"point": "the products' complex", "molecules": "GeH₄O₄F⁻ + SiH₄O₄ + 2 H₂O", "free_energy_at_25_C_kJ_per_mol": {"ωB97M-V": -4.8, "PBE0-D3(BJ)": -1.9, "r²SCAN-D4": -15.7, "LC-ωPBE-D3(BJ)": 6.3, "ωB97M-V in C-PCM": -11.7}, "energy_without_thermal_terms_by_ωB97M-V_kJ_per_mol": -92.0, "centre": "Ge6", "centre's_charge": 1.76, "centre's_neighbours": [{"atoms": "Ge6–O5", "group": "OH(Si), which leaves", "length_ang": 4.764, "bond_order": 0, "charge": -0.96, "hydrogen_bonds_accepted": 0}, {"atoms": "Ge6–O7", "group": "OH", "length_ang": 1.812, "bond_order": 0.69, "charge": -0.85, "hydrogen_bonds_accepted": 1}, {"atoms": "Ge6–O8", "group": "OH", "length_ang": 1.817, "bond_order": 0.68, "charge": -0.84, "hydrogen_bonds_accepted": 1}, {"atoms": "Ge6–O9", "group": "OH", "length_ang": 1.866, "bond_order": 0.6, "charge": -0.87, "hydrogen_bonds_accepted": 1}, {"atoms": "Ge6–F10", "group": "F", "length_ang": 1.906, "bond_order": 0.44, "charge": -0.62, "hydrogen_bonds_accepted": 1}, {"atoms": "Ge6–O13", "group": "OH", "length_ang": 1.8, "bond_order": 0.74, "charge": -0.89, "hydrogen_bonds_accepted": 0}]}], "barrier": {"at_25_C_kJ_per_mol": {"ωB97M-V": 64.3, "PBE0-D3(BJ)": 57.4, "r²SCAN-D4": 55.7, "LC-ωPBE-D3(BJ)": 62.0, "ωB97M-V in C-PCM": 65.5}, "range_over_the_methods_kJ_per_mol": 9.8, "that_range_as_percent_of_ωB97M-V's_barrier": 15, "by_ωB97M-V_it_runs": "from intermediate 1 to saddle 2", "its_parts_by_ωB97M-V_kJ_per_mol": {"energy_in_a_vacuum": 51.3, "the_continuum": 12.7, "zero_point_energy": -3.2, "thermal_enthalpy": -3.3, "minus_T_times_entropy": 6.8}, "the_same_rise_by_the_structures'_B3LYP-D4_kJ_per_mol": 51.6}, "rates": [{"celsius": 25, "barrier_by_ωB97M-V_kJ_per_mol": 64.3, "log10_of_the_rate_per_second_with_1_mol_per_L_of_etchant": {"ωB97M-V": 1.5, "PBE0-D3(BJ)": 2.7, "r²SCAN-D4": 3.0, "LC-ωPBE-D3(BJ)": 1.9, "ωB97M-V in C-PCM": 1.3}, "log10_of_the_dilute_rate_constant_from_the_separate_reactants_by_ωB97M-V_L_per_mol_s": 3.8}, {"celsius": 80, "barrier_by_ωB97M-V_kJ_per_mol": 65.5, "log10_of_the_rate_per_second_with_1_mol_per_L_of_etchant": {"ωB97M-V": 3.2, "PBE0-D3(BJ)": 4.1, "r²SCAN-D4": 4.4, "LC-ωPBE-D3(BJ)": 2.0, "ωB97M-V in C-PCM": 3.0}}], "net_reaction": {"about": "That bond's reaction with the neutral reagent, between separate molecules in the continuum with no explicit water, each at 1 mol/L but for water, which is pure. Against eight measured equilibria, ωB97M-V's net reactions are 28 kJ/mol (109%) too favourable for the four in which HF replaces a borate's OH, and 6 (47%) off on average for the rest. Against the NBS tables (Wagman et al., J. Phys. Chem. Ref. Data 11, Suppl. 2, 1982), ωB97M-V in SMD hydrates a lone HF 14 kJ/mol (43%) too weakly, and a water 4 kJ/mol (16%) too strongly, which by itself makes the side with HF too high.", "smiles": "F + O[Si](O)(O)[O][Ge]([OH])([OH])[OH] >> O[Si](O)(O)O + [OH][Ge]([OH])([OH])[F]", "free_energy_at_25_C_kJ_per_mol": {"ωB97M-V": -26.5, "PBE0-D3(BJ)": -24.8, "r²SCAN-D4": -28.9, "LC-ωPBE-D3(BJ)": -25.0, "CCSD(T)": -22.8, "ωB97M-V in C-PCM": -19.1}, "energy_without_thermal_terms_by_ωB97M-V_kJ_per_mol": -12.9}, "other_saddles_or_held_points": {"about": "These are the structures' own B3LYP-D4 energies, with no thermal terms, above the reactants' complex. None is on the paths above.", "list": [{"between": ["intermediate 1", "an adduct"], "is_a_saddle": true, "energy_kJ_per_mol": 38.6, "changing_bonds_ang": ["Ge–O 2.52"]}, {"between": ["intermediate 1", "an adduct"], "is_a_saddle": true, "energy_kJ_per_mol": 68.0, "changing_bonds_ang": ["O–H 1.19", "O–H 1.24"]}, {"between": ["the products' complex", "an adduct"], "is_a_saddle": true, "energy_kJ_per_mol": 68.3, "changing_bonds_ang": ["O–Ge 2.57"]}, {"between": ["the products' complex", "an adduct"], "is_a_saddle": true, "energy_kJ_per_mol": 76.3, "changing_bonds_ang": ["O–Ge 2.03", "O–H 1.29", "O–H 1.14", "O–H 1.08", "O–H 1.40"]}]}, "starts_in_the_search": 9614, "series": ["Ge(OH)₃ bound to a bridge or a halogen, in which what changes is the group that leaves", "M(OH)₃–OSi(OH)₃, in which what changes is the element M", "Ge(OH)₃–OSi(OH)₃ with each etchant"], "structures_ang": {"the separate cluster": ["O -1.145 -2.128 1.413", "Si -1.057 -1.070 0.176", "O -1.790 -1.889 -1.027", "O -1.764 0.378 0.505", "O 0.479 -0.674 -0.190", "Ge 1.446 0.813 -0.302", "O 2.186 0.956 -1.899", "O 0.400 2.188 0.100", "O 2.875 0.705 0.730", "H -0.761 -1.883 2.269", "H -1.854 -1.479 -1.903", "H -2.700 0.430 0.749", "H 1.532 1.091 -2.604", "H -0.502 1.864 0.307", "H 2.654 0.698 1.676"], "the reactants' complex": ["O -0.714 0.818 -1.709", "Si 0.897 1.043 -1.584", "O 1.777 -0.224 -2.109", "O 1.342 2.260 -2.584", "O 1.292 1.423 -0.037", "Ge 0.964 0.860 1.613", "O -0.116 1.977 2.443", "O 2.462 0.918 2.550", "O 0.345 -0.804 1.552", "F -1.826 -0.652 0.124", "O 1.384 -2.394 -0.562", "O -1.272 -2.861 -1.225", "O -2.608 1.427 1.543", "H -1.177 0.260 -1.025", "H 1.692 -1.066 -1.581", "H 0.893 3.113 -2.500", "H -1.061 1.827 2.162", "H 3.202 0.479 2.100", "H -0.528 -0.825 1.062", "H 1.195 -1.926 0.279", "H 0.485 -2.670 -0.865", "H -1.561 -2.042 -0.748", "H -1.458 -2.686 -2.160", "H -3.208 1.134 2.245", "H -2.403 0.611 1.016"], "saddle 1": ["O 1.289 -1.205 -0.625", "Si 1.611 0.261 0.033", "O 2.596 0.118 1.327", "O 2.409 1.238 -0.996", "O 0.176 0.951 0.449", "Ge -1.339 0.395 1.174", "O -1.208 -1.187 2.008", "O -2.818 0.749 0.256", "O -1.447 1.543 2.544", "F -1.277 -1.240 -0.654", "O -1.242 0.122 -2.899", "O 1.109 1.430 -3.341", "O 1.295 -1.295 3.270", "H 0.308 -1.371 -0.715", "H 2.209 -0.383 2.091", "H 1.575 0.953 -4.044", "H -1.230 -1.877 1.319", "H -2.866 0.118 -0.483", "H -2.274 1.448 3.041", "H -1.260 -0.424 -2.068", "H -1.465 -0.492 -3.613", "H 0.262 0.929 -3.206", "H 1.985 1.343 -1.891", "H 0.377 -1.310 2.913", "H 1.227 -0.814 4.109"], "intermediate 1": ["O 1.862 -0.276 -2.185", "Si 0.683 0.642 -1.519", "O 1.338 1.878 -0.637", "O -0.108 1.248 -2.821", "O -0.283 -0.225 -0.552", "Ge -1.136 0.002 1.065", "O -1.062 -1.784 1.358", "O 0.182 1.079 1.693", "O -2.595 0.722 0.262", "F -2.026 0.192 2.727", "O 1.387 -2.983 1.145", "O -2.423 2.356 -1.913", "O 3.252 -1.618 -0.303", "H 2.421 -0.773 -1.530", "H 1.073 1.829 0.309", "H -0.953 1.713 -2.593", "H -1.470 -1.991 2.214", "H -0.053 1.443 2.561", "H -3.258 0.960 0.930", "H 0.497 -2.555 1.201", "H 1.226 -3.843 0.728", "H -2.288 3.263 -1.597", "H -2.521 1.810 -1.092", "H 2.573 -2.091 0.243", "H 3.681 -0.999 0.308"], "saddle 2": ["O 2.294 1.129 0.774", "Si 1.799 0.190 -0.478", "O 1.940 -1.422 -0.039", "O 2.944 0.544 -1.620", "O 0.292 0.362 -0.938", "Ge -1.780 -1.071 0.663", "O -2.619 -0.976 -0.879", "O -1.625 0.450 1.555", "O -0.471 -2.230 0.848", "F -3.010 -1.893 1.647", "O 0.721 0.782 2.969", "O -0.907 -0.733 -2.929", "O -1.094 2.403 -0.177", "H 1.758 1.052 1.604", "H 2.737 -1.708 0.430", "H 2.802 0.179 -2.506", "H -2.015 -0.938 -1.674", "H -1.526 1.237 0.942", "H 0.416 -1.936 0.513", "H -1.801 2.561 -0.819", "H -0.159 0.653 2.540", "H -0.483 -1.577 -3.146", "H -0.321 -0.310 -2.217", "H 0.621 1.574 3.518", "H -0.514 1.677 -0.581"], "the products' complex": ["O -0.274 2.245 -1.029", "Si -0.072 2.631 0.549", "O -0.252 4.254 0.724", "O -1.240 1.947 1.461", "O 1.431 2.268 1.079", "Ge -1.213 -1.473 -0.228", "O -0.319 -1.504 1.348", "O -0.692 -0.347 -1.556", "O -2.416 -0.219 0.452", "F 0.093 -2.711 -0.855", "O 2.532 -1.644 -1.371", "O 2.158 -0.301 1.054", "O -2.499 -2.682 -0.579", "H -0.412 1.288 -1.256", "H 0.504 4.821 0.508", "H -1.719 1.154 1.086", "H -0.790 -0.963 2.001", "H 0.005 -0.742 -2.103", "H -3.096 0.025 -0.194", "H 3.229 -2.317 -1.348", "H 2.424 -0.685 0.187", "H 1.732 1.317 1.033", "H 1.300 -0.750 1.240", "H 1.694 -2.136 -1.221", "H -2.108 -3.474 -0.981"]}, "run_times": ["search by a learned potential (OrbMol-v2) plus a model of solvation (25 atoms): 889 s on 32 vCPUs (AMD EPYC).", "convergence of saddles, with the descents to their ends, by B3LYP-D4 in C-PCM water, in PySCF, 8 runs (25 atoms): 464 to 1,042 s each on 8 vCPUs (AMD EPYC, Intel Xeon).", "relaxation of the lowest candidates by B3LYP-D4 in C-PCM water, in PySCF, 4 runs (15 to 25 atoms): 271 to 763 s each on 8 vCPUs (AMD EPYC, Intel Xeon).", "vibrations by B3LYP-D4 in C-PCM water, in PySCF, 6 runs (15 to 25 atoms): 193 to 1,549 s each on 16 vCPUs (AMD EPYC, Intel Xeon).", "search by a learned potential (OrbMol-v2) plus a model of solvation, 2 runs (10 to 15 atoms): 124 to 170 s each on 16 vCPUs (AMD EPYC, Intel Xeon).", "relaxation of the lowest candidates by B3LYP-D4 in C-PCM water, in PySCF, 4 runs (2 to 10 atoms): 12 to 149 s each on 4 vCPUs (AMD EPYC, Intel Xeon).", "vibrations by B3LYP-D4 in C-PCM water, in PySCF, 4 runs (2 to 10 atoms): 7 to 103 s each on 4 vCPUs (AMD EPYC, Intel Xeon).", "search by a learned potential (OrbMol-v2) plus a model of solvation, 3 runs (2 to 9 atoms): 11 to 208 s each on 4 vCPUs (AMD EPYC).", "def2-TZVPD single points in PySCF, in four functionals in SMD water, and in ωB97M-V also in C-PCM and a vacuum, 5 runs (25 atoms): 566 to 703 s each on 8 vCPUs (AMD EPYC, Intel Xeon).", "def2-TZVPD single points in PySCF, in four functionals in SMD water, and in ωB97M-V also in C-PCM and a vacuum, 5 runs (2 to 15 atoms): 11 to 352 s each on 4 vCPUs (AMD EPYC, Intel Xeon)."]}